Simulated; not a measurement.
{"formula": "La3Ga2AlO9", "space_group": "P-3m1", "property": "phonon spectrum", "method": {"name": "harmonic phonons by finite displacements in r²SCAN", "program": "Our DFT code for the forces and phonopy 4.13 for the interpolation, with our own scripts for the force constants and sums", "known_error": "In our tests of r²SCAN, 11 of 136 crystals with a measured structure had an imaginary mode, and in 7 crystals whose lowest mode was at 20i to 73i cm⁻¹, VASP's lay within 9 cm⁻¹ of it."}, "notes": ["The force constants are from frozen waves at 4 distinct wavevectors, on a superlattice that is at least 10 Å across.", "The LO–TO splitting is from Born charges and ε∞ found by perturbation theory in our DFT code with r²SCAN.", "The optical frequencies at Γ are without the shift of the longitudinal modes.", "The zone's boundary is listed only where a wave doubles the cell.", "The dispersion's lines are in the reciprocal axes of the conventional cell, and run from Γ up to the wave that doubles the primitive cell. A point with * is interpolated, which is least sure for the lowest branches, and can make a real mode imaginary. At ζ = 0 the longitudinal modes have their shift for that direction.", "A negative frequency is an imaginary one.", "The remaining notes are on the crystal's structure and ground state.", "The gap in r²SCAN is typically 20 to 30% too narrow, by our tests."], "caution": "Some of these results are doubtful; see the notes after them.", "values": {"has_imaginary_modes": true, "most_imaginary_frequency_cm-1": -179, "most_imaginary_at": "A", "highest_frequency_cm-1": 798, "optical_frequencies_at_gamma_cm-1": [-81, -78, 59, 59, 67, 67, 105, 105, 107, 107, 108, 111, 111, 113, 115, 239, 239, 242, 284, 284, 284, 294, 300, 300, 380, 380, 399, 415, 415, 460, 460, 471, 500, 541, 541, 541, 541, 661, 661, 661, 781, 791], "highest_longitudinal_frequency_at_gamma_cm-1": 792, "frequencies_at_zone_boundary_cm-1": {"A": [-179, -179, -179, 74, 74, 78, 78, 116, 116, 116, 132, 133, 133, 134, 143, 143, 174, 205, 216, 241, 273, 273, 294, 294, 320, 320, 322, 322, 386, 425, 427, 427, 458, 458, 484, 484, 498, 549, 621, 621, 635, 635, 744, 758, 798], "M": [-126, 75, 84, 86, 86, 86, 104, 104, 131, 138, 149, 164, 167, 177, 181, 190, 230, 230, 255, 260, 274, 282, 295, 313, 322, 332, 340, 344, 352, 371, 382, 475, 477, 488, 490, 495, 546, 590, 597, 618, 631, 650, 749, 756, 761], "L": [52, 64, 77, 77, 86, 89, 98, 101, 116, 122, 164, 172, 173, 174, 179, 186, 192, 246, 262, 282, 284, 289, 289, 302, 304, 310, 341, 344, 381, 385, 391, 402, 470, 489, 521, 546, 546, 551, 605, 614, 656, 656, 690, 764, 775]}, "dispersion_cm-1": {"(ζ, 0, 0)": {"ζ = 0": [-81, -78, 0, 0, 0, 59, 59, 67, 69, 105, 105, 107, 107, 108, 111, 113, 115, 202, 239, 239, 242, 284, 284, 295, 300, 300, 375, 380, 399, 415, 415, 419, 460, 471, 500, 534, 541, 541, 541, 543, 661, 661, 728, 781, 791], "ζ = 1/4*": [-112, 60, 63, 66, 87, 89, 99, 103, 110, 112, 124, 126, 134, 141, 149, 182, 185, 208, 226, 262, 270, 273, 278, 290, 303, 304, 359, 367, 382, 395, 403, 454, 468, 481, 498, 506, 537, 543, 584, 603, 645, 652, 734, 772, 779], "ζ = 1/2": [-126, 75, 84, 86, 86, 86, 104, 104, 131, 138, 149, 164, 167, 177, 181, 190, 230, 230, 255, 260, 274, 282, 295, 313, 322, 332, 340, 344, 352, 371, 382, 475, 477, 488, 490, 495, 546, 590, 597, 618, 631, 650, 749, 756, 761]}, "(ζ, ζ, 0)": {"ζ = 0": [-81, -78, 0, 0, 0, 59, 59, 67, 69, 105, 105, 107, 107, 108, 111, 113, 115, 202, 239, 239, 242, 284, 284, 295, 300, 300, 375, 380, 399, 415, 415, 419, 460, 471, 500, 534, 541, 541, 541, 543, 661, 661, 728, 781, 791], "ζ = 1/3*": [68, 73, 73, 74, 84, 84, 98, 98, 102, 127, 130, 130, 203, 206, 206, 231, 231, 244, 250, 276, 276, 293, 293, 299, 310, 312, 312, 355, 355, 367, 428, 428, 473, 489, 529, 529, 548, 548, 548, 651, 654, 654, 745, 752, 752], "ζ = 1/2": [-126, 75, 84, 86, 86, 86, 104, 104, 131, 138, 149, 164, 167, 177, 181, 190, 230, 230, 255, 260, 274, 282, 295, 313, 322, 332, 340, 344, 352, 371, 382, 475, 477, 488, 490, 495, 546, 590, 597, 618, 631, 650, 749, 756, 761]}, "(0, 0, ζ)": {"ζ = 0": [-81, -78, 0, 0, 0, 59, 59, 67, 67, 105, 105, 107, 107, 111, 111, 113, 113, 203, 239, 239, 242, 284, 284, 295, 300, 300, 376, 380, 380, 415, 415, 460, 460, 470, 471, 541, 541, 541, 541, 541, 661, 661, 728, 781, 792], "ζ = 1/4*": [-157, -140, -140, 46, 46, 87, 94, 94, 113, 113, 114, 119, 119, 124, 126, 137, 137, 200, 233, 258, 258, 273, 285, 285, 302, 302, 361, 361, 381, 422, 422, 441, 459, 459, 491, 500, 500, 545, 588, 588, 653, 653, 734, 771, 795], "ζ = 1/2": [-179, -179, -179, 74, 74, 78, 78, 116, 116, 116, 132, 133, 133, 134, 143, 143, 174, 205, 216, 241, 273, 273, 294, 294, 320, 320, 322, 322, 386, 425, 427, 427, 458, 458, 484, 484, 498, 549, 621, 621, 635, 635, 744, 758, 798]}}, "density_of_states": {"bin_width_cm-1": 40, "percent_of_modes": [0, 6, 12, 8, 6, 6, 6, 10, 6, 5, 4, 3, 4, 5, 3, 3, 4, 0, 4, 3], "percent_imaginary": 2.8}, "mean_frequency_cm-1": null, "zero_point_energy_meV_per_atom": null, "vibrational_entropy_J_per_K_mol_atoms": null, "isochoric_heat_capacity_J_per_K_mol_atoms": null}, "structure": {"cell": {"a": 5.44, "c": 6.664}, "sites": [["La", "1a", 0, 0, 0], ["La", "2d", "1/3", "2/3", 0.3326], ["Ga", "2d", "1/3", "2/3", 0.8289], ["Al", "1b", 0, 0, 0.5], ["O", "3e", 0.5, 0, 0], ["O", "6i", 0.1635, 0.8365, 0.6626]], "relaxed_in": "r²SCAN", "starting_structure": "a calculated one from the Alexandria database"}, "ground_state": {"method": "r²SCAN", "program": "our DFT code", "energy_above_hull_meV_per_atom": 27, "magnetic_order": "none"}, "notes_on_the_results": {"notes": ["There are imaginary modes at 3 of the 4 wavevectors that were calculated. The lowest calculated mode is 179i cm⁻¹ at A. It has 100% of its kinetic energy on O, and moves the atoms mostly perpendicular to c. O moves furthest. So the crystal would distort at 0 K, unless zero-point motion prevents it. Heat can make such a structure stable, which harmonic phonons can't show.", "The sums over the modes don't count as values, since they need every mode to be real. With every imaginary mode, which is 2.8% of all, taken as a real one of the same size, the sums over the zone give a mean frequency of 327 cm⁻¹, a zero-point energy of 60.9 meV per atom, and at 298 K an entropy of 22.5 and a heat capacity of 19.7 J/(K·mol of atoms). The lowest gap in the spectrum runs from 661 to 690 cm⁻¹."]}, "run_times": {"this_property": ["Our DFT code, r²SCAN single point, 19 runs (15 atoms, 72 k-points): 11 to 22 s each on 4 vCPUs (AMD EPYC), summing to 6.3 min.", "Our DFT code, r²SCAN single point, 38 runs (30 atoms, 36 k-points): 12 to 37 s each on 16 vCPUs, summing to 10 min.", "Our DFT code, r²SCAN DFPT permittivity and Born charges with their ground state (15 atoms, 72 k-points, further k-points of its own for the field's response): 14 s on 16 vCPUs (AMD EPYC).", "phonopy, phonon spectrum and thermal properties from given force constants (15 atoms): 11 s on 4 vCPUs (Intel Xeon).", "phonopy, phonon density of states from given force constants (15 atoms): 5 s on 4 vCPUs (Intel Xeon).", "phonopy, phonon dispersion from given force constants (15 atoms): 2 s on 4 vCPUs (Intel Xeon).", "Together these used 3.3 vCPU-hours."]}}